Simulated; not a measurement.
{"material": "amorphous Sb₁₅Te₆₅S₂₀", "nominal_atomic_percent": {"S": 20.0, "Sb": 15.0, "Te": 65.0}, "how_its_cells_were_made": "A learned potential (a NEP) cooled 6 melts of about 100 atoms (starting temperature 1200 K) at 0.7 K/ps, under 0.3 GPa, and another, PET-MAD, annealed them. VASP, in r²SCAN+rVV10 without spin, then relaxed each glass's atoms and volume at 0 K. The melts were cooled under a load, which was chosen to bring six trial glasses near their measured densities. So fast a quench leaves more disorder than a real glass has, and the composition may really crystallise or unmix.", "cell": "Number 2 of 6. One cell's values scatter about the glass's.", "atoms_in_the_cell": {"S": 20, "Sb": 16, "Te": 66}, "structure": {"method": "A learned potential's quench, last relaxed in r²SCAN+rVV10 by our DFT code.", "cubic_cell_side_angstrom": 15.052, "positions_angstrom": {"S": [[1.52, 13.86, 0.86], [5.16, 5.52, 15.02], [9.24, 9.14, 3.81], [2.69, 14.01, 6.15], [14.79, 12.6, 3.93], [11.46, 13.73, 11.23], [1.03, 0.95, 3.77], [11.49, 11.43, 5.61], [4.22, 6.88, 3.34], [3.34, 1.61, 15.04], [6.07, 8.74, 13.56], [13.21, 15.04, 1.87], [7.03, 8.04, 1.81], [9.2, 12.38, 13.39], [10.7, 7.12, 0.89], [12.97, 8.06, 8.33], [2.7, 2.16, 11.58], [4.43, 0.59, 3.3], [8.58, 6.31, 13.88], [8.01, 9.94, 6.88]], "Sb": [[2.59, 14.01, 3.59], [3.68, 3.83, 13.15], [11.54, 13.28, 13.63], [4.0, 4.5, 2.9], [0.16, 8.85, 8.93], [10.29, 9.27, 6.04], [2.85, 0.15, 12.96], [6.98, 9.33, 4.75], [14.34, 12.36, 1.49], [8.29, 8.59, 14.78], [6.34, 6.32, 12.91], [4.71, 7.8, 1.0], [0.39, 0.98, 1.0], [9.02, 14.04, 11.5], [5.12, 0.09, 0.93], [13.89, 14.87, 4.25]], "Te": [[7.62, 12.34, 1.27], [5.86, 12.05, 13.06], [10.59, 3.43, 1.88], [5.87, 14.8, 12.83], [3.18, 11.46, 13.36], [13.22, 3.26, 5.06], [12.8, 8.53, 1.22], [3.51, 5.94, 11.18], [11.64, 10.95, 1.91], [7.32, 7.08, 9.82], [10.19, 0.72, 14.45], [6.07, 3.71, 9.76], [13.39, 3.96, 2.36], [13.77, 4.06, 9.05], [1.01, 4.21, 14.17], [10.96, 0.62, 7.2], [12.57, 7.5, 4.14], [1.1, 5.06, 3.33], [9.68, 10.0, 11.53], [3.93, 11.93, 6.28], [14.86, 14.48, 9.31], [1.5, 3.03, 6.25], [14.97, 11.45, 7.58], [1.22, 7.83, 6.23], [10.58, 2.55, 12.3], [9.7, 5.92, 2.75], [13.83, 10.77, 10.89], [12.71, 3.71, 13.65], [14.91, 6.52, 11.33], [14.08, 1.47, 11.0], [1.19, 6.32, 0.82], [6.99, 4.05, 4.05], [8.91, 2.01, 8.4], [13.22, 6.05, 6.86], [5.57, 9.21, 10.07], [4.46, 5.94, 7.1], [8.46, 12.18, 9.44], [12.25, 11.79, 7.89], [4.33, 8.71, 7.62], [6.03, 13.28, 8.81], [9.92, 8.01, 9.6], [8.58, 13.57, 5.53], [12.62, 6.4, 12.87], [4.21, 3.25, 5.48], [7.04, 2.18, 1.04], [4.32, 11.24, 1.8], [6.57, 12.28, 3.92], [6.57, 0.2, 6.93], [14.69, 14.99, 13.3], [4.59, 1.7, 8.69], [8.11, 0.71, 3.3], [1.49, 4.38, 8.7], [10.29, 5.57, 6.86], [2.71, 11.38, 10.6], [9.84, 13.89, 1.98], [10.25, 4.33, 9.37], [12.15, 9.73, 12.84], [1.9, 7.94, 12.64], [10.7, 1.97, 4.64], [0.11, 10.11, 13.86], [6.71, 3.16, 12.38], [0.66, 9.79, 1.63], [3.04, 10.33, 4.17], [2.53, 14.07, 9.87], [7.15, 6.0, 6.06], [14.4, 9.36, 4.94]]}}, "density": {"method": "The volume that VASP's r²SCAN+rVV10 gave after the learned potential's quench.", "known_error": "It was about 4% under the measured density in 32 chalcogenide glasses and films.", "g_per_cm3": 5.36}, "thermal_conductivity": {"method": "Calculated by the harmonic theory of Allen and Feldman, in r²SCAN+rVV10 without spin, by our plane-wave PAW DFT code. That relaxed the cell's atoms again at its volume, to 0.003 eV/Å, and found its force constants by perturbation theory, at 300 eV and Γ. They were interpolated to 4×4×4 wavevectors. The long-ranged forces of the Born charges are left out in this cell, where the filled and empty levels at that k-point, which may be a defect's, lie within 0.5 eV, and the levels there are smeared by 0.05 eV. A mode's diffusivity sums its couplings to the others by the heat flux, and we gave that sum's delta function a Gaussian's standard deviation of 0.28 meV, which is four spacings of the lower half of the modes. The modes have Bose–Einstein statistics, and the structure is frozen at every temperature. Anharmonicity, the long free paths of sound waves, any electrons' heat and a film's interfaces are left out.", "known_error": "It usually reads low, and it failed its check on changes. For about 35 chalcogenide glasses and films at room temperature, it gave a median of about 0.75 of the measured value, and 0.6 to 1.15 for eight in ten. Most bulk selenides read about 0.7, as did Ge₂Sb₂Te₅, the best-measured film, while one laboratory's films and two Te-rich glasses mostly read high. It followed the changes among bulk Ge–Ga–Se glasses, but among like tellurides it did worse than assuming none. Other temperatures are unchecked, and many such glasses soften or crystallise below 600 K.", "cautions": ["Some of these results are doubtful; see the notes after them."], "at_300_k_w_per_m_k": 0.153, "along_x_y_and_z_at_300_k_w_per_m_k": [0.184, 0.136, 0.139], "by_temperature_w_per_m_k": {"100 K": 0.145, "150 K": 0.15, "200 K": 0.152, "250 K": 0.152, "300 K": 0.153, "400 K": 0.153, "500 K": 0.154, "600 K": 0.154}, "notes_on_the_results": {"cautions": ["In this cell, some interpolated modes away from Γ are imaginary, and are left out."]}}, "run_times": ["r²SCAN+rVV10 relaxation, perturbation theory and Allen–Feldman sums in our DFT code (102 atoms): 2,768 s on 16 vCPUs (AMD EPYC)."]}